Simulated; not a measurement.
{"formula": "Li2CaGeSe4", "space_group": "I-42m", "property": "refractive index and optical absorption", "method": {"name": "r²SCAN by independent particles, moved to HSE06's gap, without excitons, local fields, phonons or spin–orbit coupling", "program": "dft", "known_error": "In our tests on 54 crystals with direct gaps over 1.2 eV, it missed the refractive index measured below the gap by 3% on average, while Abbe numbers were about a quarter too high, and absorption near the edge was often only half the measured."}, "notes": ["The onsets share the error of HSE06's gap. In our tests on 150 semiconductors to which it gave 1 to 4 eV, HSE06 missed the measured gap by 0.3 eV on average, and was up to about 1 eV too narrow in ionic ones.", "Coordinates of k are in the reciprocal axes of the conventional cell.", "The remaining notes are on the crystal's structure and ground state.", "The gap in r²SCAN is typically 20 to 30% too narrow, by our tests."], "values": {"refractive_index_at_long_wavelengths": 2.38, "electronic_permittivity": 5.67, "refractive_index_at_589_nm": 2.53, "refractive_index_at_589_nm_by_polarisation": {"across c": 2.55, "along c": 2.49}, "birefringence_at_long_wavelengths": 0.046, "birefringence_at_589_nm": 0.06, "abbe_number": null, "onset_of_direct_absorption_at_1_per_μm_eV": 3.23, "onset_above_band_gap_eV": 1.12, "onset_of_direct_absorption_at_10_per_μm_eV": 3.74, "direct_absorption_at_589_nm_per_μm": 0, "efficiency_of_an_ideal_solar_cell_0.5_μm_thick_by_direct_absorption_percent": 3.3}, "structure": {"cell": {"a": 6.869, "c": 7.821}, "sites": [["Li", "4d", 0, 0.5, 0.25], ["Ca", "2a", 0, 0, 0], ["Ge", "2b", 0, 0, 0.5], ["Se", "8i", 0.1992, 0.1992, 0.3287]], "relaxed_in": "r²SCAN", "starting_structure": "a calculated one, made by putting other elements into a structure from the Materials Project or the Crystallography Open Database and relaxing it with the learned potential PET-OMat"}, "ground_state": {"method": "r²SCAN", "program": "dft", "energy_above_hull_meV_per_atom": 19, "magnetic_order": "none"}, "notes_on_the_results": {"notes": ["Every transition is moved up by 0.54 eV, which makes the least direct gap 2.11 eV, as in HSE06. That is also its band gap.", "The transition across r²SCAN's least direct gap, at the zone-boundary point k = (0, 0, 1), is forbidden or nearly so: its Kane energy 2|p|²/m is under 0.01 eV. The first transition at that point whose mean Kane energy is 1 eV or more lies 2.51 eV higher.", "Direct absorption that is under 1 per μm, but can still matter in a thick piece, begins at the least direct gap of 2.11 eV.", "Some polarisation reaches 1 per μm at 3.19 eV, and at 3.36 eV all of them do, a spread of 0.17 eV. By axis, it is first reached at 3.19 eV across c and 3.36 eV along c.", "Up to 9 eV, the mean ε₂, smoothed by 0.1 eV, has peaks of 6.6 at 4.1 eV, 11 at 5.9 eV and 8.4 at 7.2 eV.", "The mean index rises by 0.1274 from 656 to 486 nm, for an Abbe number of 12.0, which doesn't count, since the crystal absorbs at or near those wavelengths.", "Sunlight (AM1.5G) offers 12.3 mA/cm² above the band gap of 2.11 eV, of which a film 500 nm thick on a mirror, with no reflection at its front, absorbs 2.0. With only the radiative loss of a perfect absorber with that gap, a film's efficiency would be 3.3%."]}, "run_times": {"this_property": ["HSE06 single point with band energies (8 atoms, 75 k-points, bands at 1 k-point): 26 s on 16 vCPUs (AMD EPYC).", "r²SCAN single point with independent-particle optics (8 atoms, 5×5×5 k-mesh, 87 bands, k·p interpolation between the k-points): 81 s on 4 vCPUs (Intel Xeon).", "r²SCAN single point with independent-particle optics (8 atoms, 5×5×5 k-mesh, 1 k-point for the optics, 20 empty bands): 31 s on 4 vCPUs (Intel Xeon).", "Together these used 14 vCPU-minutes."]}}